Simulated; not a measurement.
{"material": "amorphous Zr₀.₆Zn₀.₄O₁.₆ on GaN", "family": "amorphous insulators on GaN and silicon carbide", "design": {"channel": "GaN", "host": "Zr", "guest": "Zn", "share": 0.4, "nitrogen": 0}, "what": "one cell of amorphous Zr₀.₆Zn₀.₄O₁.₆", "formula": "Zn17Zr25O67", "method": "Quenched from the melt with the learned potential PET-MAD, which also gave the vibrations, and relaxed with its cell in r²SCAN (our DFT code). The gap with vibrations is from one snapshot, so its difference from the gap at rest is noisy. A gap is at Γ. It passes over one filled level for every 20 anions, and up to as many empty ones that are spread over fewer than ten atoms. The optical permittivity is from r²SCAN in VASP.", "check_against_measurements": {"summary": "Barriers for holes were compared with 18 photoemission values from three groups, mostly of simple oxides on GaN. A change of insulator within one group's values was 0.63 eV off, against 1.03 eV for predicting no change, but among the metal oxides alone it was hardly better than predicting no change. Barriers for electrons failed the same check (1.6 eV off, no better than no change), and oxynitrides, the interface's own dipole and the other properties are unchecked.", "properties": {"barrier for holes": {"bar": "missed, with an error in a change of 0.63 eV, where 0.5 was allowed and predicting no change gives 1.03", "least_change_taken_as_resolved": "0.65 eV"}}, "failed": {"barrier for electrons": "an error in a change of 1.63 eV, against a bar of 0.50 and 1.60 for predicting no change"}}, "known_limit": "Against 12 measured cases on GaN and SiC, ten of this method's conduction edges were within about 0.8 eV, as often high as low. MgO's was about 3 eV too low, and that of an oxide of Al and Ti 1.5 eV too high. So a change in the barrier for electrons between insulators was no better than predicting none.", "caveats": ["By our own rule, a cell is partly crystallised if its cations' strongest Bragg peak is over half a perfect crystal's. Glassy ones have 0.15 to 0.4 of it, and some lie between.", "The hybrid's gaps of these glasses can miss those of real films by about 2 eV either way. Silica's is 9.9 eV against a measured 8.9 (Afanas'ev and Stesmans, 2000), and MgO's barriers on GaN are 2.3 eV for holes and 0.1 for electrons, against a measured 1.2 and 2.8 (Supardan and colleagues, 2019)."], "quench_ps": 14.7, "partly_crystallised": false, "density_g_cm3": 5.333, "optical_permittivity_zz": 4.269, "gap_ev": {"r2scan": 3.852, "hse06": 5.034, "dielectric_dependent_pbe0": 5.628, "dielectric_dependent_pbe0_with_vibrations": 5.321}, "cations": {"Zn": {"anions_around": 4.176, "median_bond_angstrom": 2.005}, "Zr": {"anions_around": 6.24, "median_bond_angstrom": 2.116}}, "largest_force_left_ev_angstrom": 0.04, "structure_from_learned_potential": {"lattice_angstrom": [[11.083, 0.0, 0.0], [0.0, 11.083, 0.0], [0.0, 0.0, 11.083]], "sites_fractional": [["Zn", 0.7186, 0.7907, 0.6189], ["O", 0.6928, 0.0421, 0.4995], ["Zr", 0.6607, 0.0876, 0.6919], ["O", 0.2243, 0.4457, 0.2671], ["O", 0.5093, 0.5003, 0.7973], ["O", 0.0097, 0.8019, 0.6989], ["O", 0.7442, 0.4848, 0.1083], ["O", 0.2604, 0.7121, 0.1204], ["O", 0.4445, 0.5599, 0.5217], ["Zn", 0.1893, 0.8026, 0.7663], ["O", 0.4384, 0.8433, 0.4486], ["O", 0.4544, 0.6375, 0.3022], ["O", 0.8192, 0.6414, 0.6042], ["O", 0.6236, 0.0531, 0.1041], ["Zn", 0.3599, 0.9249, 0.5838], ["Zr", 0.1153, 0.6019, 0.2093], ["O", 0.2097, 0.6967, 0.3573], ["O", 0.5148, 0.6069, 0.0318], ["Zr", 0.7079, 0.1778, 0.9882], ["Zn", 0.544, 0.6963, 0.4815], ["Zr", 0.8064, 0.1661, 0.4454], ["O", 0.5572, 0.2515, 0.7077], ["O", 0.3416, 0.3972, 0.6777], ["O", 0.3551, 0.19, 0.1788], ["O", 0.9633, 0.6895, 0.1759], ["O", 0.3237, 0.1856, 0.8416], ["O", 0.0219, 0.5688, 0.3838], ["Zn", 0.8491, 0.6226, 0.0463], ["O", 0.9108, 0.3515, 0.4311], ["Zr", 0.4135, 0.0314, 0.8308], ["O", 0.148, 0.2129, 0.3467], ["O", 0.7947, 0.932, 0.703], ["O", 0.6429, 0.4444, 0.5912], ["O", 0.383, 0.415, 0.9982], ["Zr", 0.5686, 0.4294, 0.074], ["Zr", 0.8456, 0.728, 0.3224], ["Zr", 0.8125, 0.3627, 0.2336], ["O", 0.8677, 0.7444, 0.9013], ["O", 0.6274, 0.8261, 0.938], ["O", 0.8652, 0.421, 0.6975], ["O", 0.5991, 0.0752, 0.869], ["Zr", 0.3731, 0.4806, 0.3719], ["O", 0.7009, 0.31, 0.3812], ["Zn", 0.1862, 0.1285, 0.197], ["Zr", 0.9219, 0.0557, 0.1494], ["O", 0.8344, 0.9195, 0.2298], ["O", 0.8819, 0.176, 0.2788], ["O", 0.29, 0.9389, 0.7428], ["O", 0.2508, 0.7168, 0.6192], ["Zr", 0.4452, 0.0331, 0.1553], ["Zn", 0.9302, 0.9139, 0.5763], ["O", 0.4163, 0.3082, 0.4311], ["Zr", 0.088, 0.3789, 0.3959], ["Zr", 0.1626, 0.4192, 0.6893], ["Zn", 0.1177, 0.1168, 0.4991], ["O", 0.0666, 0.3228, 0.824], ["O", 0.9412, 0.5137, 0.9299], ["Zr", 0.3167, 0.5895, 0.9778], ["Zr", 0.0988, 0.6755, 0.5156], ["O", 0.2924, 0.95, 0.2284], ["Zn", 0.3531, 0.1456, 0.4043], ["O", 0.1083, 0.8475, 0.9178], ["O", 0.5613, 0.7194, 0.6754], ["Zr", 0.6974, 0.8863, 0.0868], ["Zr", 0.9438, 0.223, 0.7086], ["O", 0.8332, 0.9978, 0.9934], ["O", 0.0834, 0.2859, 0.5854], ["O", 0.9692, 0.7997, 0.4481], ["Zr", 0.02, 0.3751, 0.0164], ["Zn", 0.5867, 0.9416, 0.4043], ["O", 0.4808, 0.4135, 0.2315], ["O", 0.7316, 0.7204, 0.1628], ["Zn", 0.5506, 0.2566, 0.3027], ["O", 0.6895, 0.7881, 0.433], ["O", 0.5067, 0.0044, 0.662], ["O", 0.1558, 0.5116, 0.0495], ["Zr", 0.5839, 0.6754, 0.8546], ["Zn", 0.1563, 0.1653, 0.8856], ["Zr", 0.9025, 0.6067, 0.7718], ["Zn", 0.4895, 0.3478, 0.5804], ["Zn", 0.2106, 0.8881, 0.0537], ["Zn", 0.285, 0.341, 0.1226], ["O", 0.6605, 0.2751, 0.1496], ["O", 0.6072, 0.3229, 0.9292], ["O", 0.7797, 0.5554, 0.349], ["Zr", 0.7971, 0.4774, 0.5144], ["Zn", 0.4208, 0.3337, 0.8339], ["O", 0.7265, 0.5594, 0.8329], ["O", 0.0497, 0.5618, 0.6563], ["Zr", 0.3495, 0.7945, 0.2948], ["O", 0.7922, 0.22, 0.8263], ["O", 0.3927, 0.7062, 0.8516], ["O", 0.0865, 0.007, 0.1219], ["O", 0.7782, 0.2293, 0.6132], ["Zn", 0.5688, 0.6772, 0.1844], ["O", 0.2624, 0.0361, 0.4927], ["O", 0.8805, 0.2446, 0.0597], ["O", 0.9921, 0.419, 0.1999], ["O", 0.9549, 0.0866, 0.5466], ["Zr", 0.9484, 0.9006, 0.8503], ["O", 0.3642, 0.9734, 0.9975], ["O", 0.5062, 0.0842, 0.3315], ["Zr", 0.6877, 0.3845, 0.7622], ["Zr", 0.3822, 0.5949, 0.6925], ["O", 0.1483, 0.2448, 0.0479], ["O", 0.0168, 0.0812, 0.8063], ["O", 0.2074, 0.4784, 0.5008], ["O", 0.5228, 0.858, 0.1971], ["O", 0.2373, 0.5459, 0.8154]]}, "structure_after_r2scan": {"lattice_angstrom": [[11.201, 0.462, 0.448], [0.462, 11.254, -0.252], [0.448, -0.252, 11.071]], "sites_fractional": [["Zn", 0.7194, 0.8028, 0.6279], ["O", 0.7231, 0.0706, 0.4893], ["Zr", 0.6779, 0.1009, 0.681], ["O", 0.2015, 0.4555, 0.2902], ["O", 0.5129, 0.5058, 0.771], ["O", 0.0338, 0.835, 0.6569], ["O", 0.7057, 0.4745, 0.1359], ["O", 0.2405, 0.7156, 0.1294], ["O", 0.4555, 0.5472, 0.5174], ["Zn", 0.2288, 0.797, 0.777], ["O", 0.4096, 0.8375, 0.4649], ["O", 0.4429, 0.6291, 0.3001], ["O", 0.8389, 0.6589, 0.6257], ["O", 0.6214, 0.0189, 0.0763], ["Zn", 0.3706, 0.968, 0.5853], ["Zr", 0.1141, 0.6176, 0.2396], ["O", 0.1956, 0.6995, 0.381], ["O", 0.4972, 0.5983, 0.0232], ["Zr", 0.701, 0.1544, 0.9739], ["Zn", 0.5289, 0.7094, 0.5014], ["Zr", 0.8328, 0.1955, 0.4506], ["O", 0.5664, 0.2713, 0.6827], ["O", 0.333, 0.3807, 0.681], ["O", 0.358, 0.1712, 0.1922], ["O", 0.9545, 0.6779, 0.2007], ["O", 0.3416, 0.1557, 0.8506], ["O", 0.011, 0.565, 0.4223], ["Zn", 0.8411, 0.58, 0.1147], ["O", 0.9094, 0.3651, 0.4332], ["Zr", 0.4382, 0.9973, 0.8446], ["O", 0.1504, 0.2167, 0.3541], ["O", 0.7979, 0.9399, 0.6894], ["O", 0.6831, 0.4654, 0.5741], ["O", 0.3889, 0.3959, 0.9672], ["Zr", 0.5556, 0.4214, 0.0601], ["Zr", 0.8177, 0.7793, 0.3157], ["Zr", 0.7959, 0.3253, 0.2038], ["O", 0.858, 0.7729, 0.8846], ["O", 0.5934, 0.8369, 0.9157], ["O", 0.8703, 0.408, 0.7538], ["O", 0.5897, 0.0904, 0.8532], ["Zr", 0.3648, 0.4851, 0.3662], ["O", 0.698, 0.2966, 0.3671], ["Zn", 0.1849, 0.1217, 0.1999], ["Zr", 0.9221, 0.0476, 0.1319], ["O", 0.8252, 0.9179, 0.1964], ["O", 0.8978, 0.1644, 0.274], ["O", 0.3246, 0.924, 0.7451], ["O", 0.2426, 0.6912, 0.6344], ["Zr", 0.4494, 0.0015, 0.1635], ["Zn", 0.9241, 0.9327, 0.5519], ["O", 0.4405, 0.3206, 0.412], ["Zr", 0.0918, 0.3831, 0.4226], ["Zr", 0.1542, 0.4167, 0.7059], ["Zn", 0.1301, 0.1226, 0.508], ["O", 0.0737, 0.3144, 0.8392], ["O", 0.9374, 0.5295, 0.9606], ["Zr", 0.3103, 0.5745, 0.9831], ["Zr", 0.0876, 0.6797, 0.5497], ["O", 0.283, 0.959, 0.2603], ["Zn", 0.3484, 0.1719, 0.3837], ["O", 0.1067, 0.848, 0.9053], ["O", 0.5682, 0.73, 0.6732], ["Zr", 0.7301, 0.86, 0.022], ["Zr", 0.946, 0.227, 0.7262], ["O", 0.8448, 0.9931, 0.9719], ["O", 0.0751, 0.2981, 0.5954], ["O", 0.9427, 0.8097, 0.4277], ["Zr", 0.0508, 0.3942, 0.0209], ["Zn", 0.5864, 0.9743, 0.4525], ["O", 0.4265, 0.4142, 0.1954], ["O", 0.722, 0.7237, 0.135], ["Zn", 0.5629, 0.2221, 0.2961], ["O", 0.6712, 0.816, 0.4493], ["O", 0.5351, 0.0047, 0.6423], ["O", 0.1608, 0.5117, 0.076], ["Zr", 0.555, 0.6786, 0.8429], ["Zn", 0.1713, 0.1541, 0.888], ["Zr", 0.884, 0.5982, 0.8057], ["Zn", 0.5521, 0.3662, 0.5295], ["Zn", 0.2082, 0.8741, 0.0492], ["Zn", 0.3137, 0.3108, 0.105], ["O", 0.6318, 0.2583, 0.1352], ["O", 0.6384, 0.3252, 0.9141], ["O", 0.7664, 0.6085, 0.3515], ["Zr", 0.8253, 0.534, 0.4893], ["Zn", 0.4217, 0.2959, 0.8026], ["O", 0.709, 0.5704, 0.8426], ["O", 0.0412, 0.5671, 0.6906], ["Zr", 0.3369, 0.7983, 0.3131], ["O", 0.8039, 0.1561, 0.8128], ["O", 0.3654, 0.6906, 0.8494], ["O", 0.0936, 0.008, 0.1155], ["O", 0.788, 0.2512, 0.6258], ["Zn", 0.5637, 0.6697, 0.1741], ["O", 0.2898, 0.1014, 0.5254], ["O", 0.8583, 0.2126, 0.0566], ["O", 0.9473, 0.4121, 0.1761], ["O", 0.9686, 0.098, 0.5499], ["Zr", 0.9681, 0.9149, 0.8211], ["O", 0.3594, 0.9576, 0.0083], ["O", 0.5118, 0.0663, 0.3323], ["Zr", 0.6857, 0.3998, 0.7443], ["Zr", 0.3665, 0.5582, 0.6853], ["O", 0.1605, 0.245, 0.0561], ["O", 0.0412, 0.0814, 0.8068], ["O", 0.2092, 0.4794, 0.5228], ["O", 0.4882, 0.8327, 0.2017], ["O", 0.2227, 0.5289, 0.8367]]}, "run_times": ["r²SCAN and HSE06 on the channel's crystal in our DFT code (4 atoms): 11 s on 16 vCPUs (Intel Xeon).", "melt, quench and vibrations of the glass with PET-MAD, 6 runs (109 atoms): 2,096 to 2,521 s each on 4 vCPUs (AMD EPYC).", "r²SCAN relaxation of the glass in our DFT code, 6 runs (109 atoms): 171 to 1,187 s each on 16 vCPUs (AMD EPYC, Intel Xeon).", "levels of the glass in our DFT code, once with HSE06 and twice with dielectric-dependent PBE0, 6 runs (109 atoms): 314 to 492 s each on 16 vCPUs (AMD EPYC, Intel Xeon).", "melt and quench of the insulator on the channel with PET-MAD, 10 runs (294 atoms): 824 to 2,091 s each on 16 vCPUs (AMD EPYC, Intel Xeon).", "r²SCAN relaxation of the stack in our DFT code, 10 runs (384 atoms): 339 to 1,074 s each on 16 vCPUs (AMD EPYC, Intel Xeon)."]}